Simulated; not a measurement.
{"material": "RuZn₃ on Ge(111)", "family": "metallic compounds on silicon and germanium", "design": {"semiconductor": "Ge", "face": "(111)", "contact": "RuZn3"}, "name": "RuZn₃ on Ge(111)", "semiconductor": "Ge", "semiconductor_face": "(111)", "contact": "RuZn3", "contact_structure": "relaxed from COD 7007706", "contact_space_group": "I4/mmm", "spin": "none, so any magnetic order is left out", "terminating_element": null, "segregated_element": null, "method": "Periodic cells of alternating semiconductor and contact, each with two interfaces and its own orientation of the contact, which takes the strain. The learned potential PET-MAD chose each cell's endings and arrangement. Our DFT code then relaxed all but the semiconductor's middle in r²SCAN (PAW, 480 eV). A barrier joins r²SCAN's Fermi level to the bulk's HSE06 band edges through the electrostatic potential in that middle, with spin–orbit coupling in the valence edge. It and the interface energy are means of the cell's two interfaces. The interface energy is against the bulk semiconductor and the strained contact, whose strain energy is the learned potential's, at the chemical potentials given, which are in the middle of any range that is left free, and against the pure element for any added atoms. That with no reservoir has each cell at the potentials that favour it least, of those that the two crystals allow. A relaxation has settled once its forces are under 0.12 eV/Å and the next step promises under 0.03 eV, or once they are under 0.35 eV/Å and two steps have gained under 0.03 eV.", "check_against_measurements": {"summary": "This method failed its comparison with measurements on such contacts. Against published barriers of 12 compound contacts on Si and Ge, half of them sputtered nitrides and most with one reading, it was 0.30 eV off (root mean square). The difference between two contacts was 0.36 eV off, which is worse than the 0.26 eV of predicting none, and had the right sign in only 7 of 18 pairs that differ by 0.2 eV or more. Three of the nitrides, including the worst miss, had an amorphous layer at the interface, which the calculation lacks, but it fails without them too. SiGe and interface energies are unchecked. So these values are this method's, and aren't known to be a real contact's.", "properties": {}}, "known_limit": "In the comparison with measurements, six of the seven contacts on Ge whose electron barriers were calculated under 0.35 eV measure 0.49 to 0.60 eV. So a low calculated electron barrier on Ge, or a high one for holes, is probably not a real contact's.", "notes": ["every interface is clean and at 0 K; the search lets the outer 3 to 4 Å of each crystal mix, which for a reactive metal can take up most or all of the contact, as that may be only 11 Å thick", "the search is short and can miss the lowest arrangement, and the barriers have no image lowering or band bending", "the k-mesh is shifted to leave out the zone's centre, so states at a band's very edge aren't sampled; a negative barrier means that the Fermi level lies in the band, and its size is rough", "VASP supplied the band edges' small steps from the k-mesh to the true extrema, and the spin–orbit shift"], "caution": "Some of these results are doubtful; see the notes after them.", "electron_barrier_eV": 0.67, "hole_barrier_eV": -0.01, "hse06_band_gap_eV": 0.65, "interface_energy_J_per_m2": 0.97, "interface_energy_with_no_reservoir_J_per_m2": 1.08, "values_are": "means over the cells", "cells_without_a_result": 0, "barrier_standard_error_eV": 0.08, "barrier_standard_error_is": "from the 0.14 eV by which such a contact's cells usually scatter", "chemical_potentials_against_the_elements_eV": {"Ge": 0.0, "Ru": -0.34, "Zn": -0.11}, "cells": [{"contact_face": "(101)", "contact_strains_percent": [0.3, -5.9], "area_angstrom2": 83.7, "formula": "Ge98Ru18Zn63", "electron_barrier_eV": 0.71, "hole_barrier_eV": -0.06, "interface_energy_J_per_m2": 0.96, "k_mesh": [4, 4, 1], "largest_force_eV_per_angstrom": 0.063, "relaxation_settled": true, "thickest_mixed_layer_angstrom": 0.0, "contact_atoms": 81, "contact_atoms_over_3.6_angstrom_from_the_semiconductors": 55, "structure_from_the_learned_potential": {"lattice_angstrom": [[-8.027, 0.0, 0.0], [2.007, -10.427, 0.0], [3.814, 0.517, 40.444]], "species": ["Ru", "Ru", "Ru", "Zn", "Zn", "Zn", "Ru", "Ru", "Ru", "Zn", "Zn", "Zn", "Zn", "Zn", "Zn", "Zn", "Zn", "Zn", "Zn", "Zn", "Zn", "Ge", "Ge", "Ge", "Ge", "Ge", "Ge", "Ge", "Ge", "Ge", "Ge", "Ge", "Ge", "Ge", "Ge", "Ge", "Ge", "Ge", "Ge", "Ge", "Ge", "Ge", "Ge", "Ge", "Ge", "Ge", "Ge", "Ge", "Ge", "Ge", "Ge", "Ge", "Ge", "Ge", "Ge", "Ge", "Ge", "Ge", "Ge", "Ge", "Ge", "Ge", "Ge", "Ge", "Ge", "Ge", "Ge", "Ge", "Ge", "Ge", "Ge", "Ge", "Ge", "Ge", "Ge", "Ge", "Ge", "Ge", "Ge", "Ge", "Ge", "Ge", "Ge", "Ge", "Ge", "Ge", "Ge", "Ge", "Ge", "Ge", "Ge", "Ge", "Ge", "Ge", "Ge", "Ge", "Ge", "Ge", "Ge", "Ge", "Ge", "Ge", "Ge", "Ge", "Ge", "Ge", "Ge", "Ge", "Ge", "Ge", "Ge", "Ge", "Ge", "Ge", "Ge", "Ge", "Ge", "Ge", "Zn", "Ge", "Zn", "Zn", "Zn", "Zn", "Zn", "Zn", "Zn", "Zn", "Zn", "Zn", "Zn", "Ru", "Ru", "Ru", "Zn", "Zn", "Zn", "Ru", "Ru", "Ru", "Zn", "Zn", "Zn", "Zn", "Zn", "Zn", "Zn", "Zn", "Zn", "Zn", "Zn", "Zn", "Zn", "Zn", "Zn", "Ru", "Ru", "Ru", "Zn", "Zn", "Zn", "Ru", "Ru", "Ru", "Zn", "Zn", "Zn", "Zn", "Zn", "Zn", "Zn", "Zn", "Zn", "Zn", "Zn", "Zn", "Zn", "Zn", "Zn"], "cartesian_positions_angstrom": [[-5.67, -9.588, -16.845], [-6.94, -2.891, -16.703], [-6.279, -6.164, -16.616], [-5.686, -0.645, -16.45], [-4.277, -7.582, -16.349], [-4.812, -4.096, -16.221], [-2.225, -8.966, -16.169], [-2.769, -5.641, -16.004], [-3.562, -1.86, -15.954], [-1.239, -3.42, -15.513], [-0.552, -6.841, -15.554], [0.069, -9.987, -15.55], [-7.91, -1.117, -15.06], [-6.423, -7.961, -14.702], [-7.215, -4.674, -14.631], [-4.375, -9.455, -14.506], [-5.668, -2.273, -14.403], [-4.78, -5.901, -14.323], [-3.27, -3.858, -14.14], [-2.503, -7.437, -14.12], [-4.088, -0.016, -14.077], [-1.989, -1.54, -13.976], [0.084, -4.627, -12.18], [-6.004, -1.145, -12.111], [-5.99, -8.118, -12.167], [-4.085, -4.637, -11.932], [-1.969, -8.055, -11.864], [-2.038, -1.203, -11.615], [0.084, -6.902, -11.162], [-5.981, -10.395, -11.146], [-6.054, -3.443, -11.088], [-1.954, -3.604, -11.077], [-4.038, -6.97, -11.079], [-2.071, -10.388, -11.021], [0.036, -6.944, -8.673], [-8.002, 0.007, -8.657], [-6.024, -3.456, -8.62], [-1.981, -3.531, -8.605], [-4.037, -6.941, -8.61], [-4.031, 0.006, -8.564], [0.022, -9.258, -7.808], [-3.994, -2.337, -7.791], [0.0, -2.309, -7.791], [-1.991, -5.836, -7.787], [-6.026, -5.772, -7.78], [-4.028, -9.251, -7.771], [0.0, -2.317, -5.325], [0.0, -9.268, -5.325], [-4.013, -2.317, -5.325], [-4.013, -9.268, -5.325], [-6.02, -5.793, -5.325], [-2.007, -5.793, -5.325], [-6.02, -1.158, -4.506], [-6.02, -8.11, -4.506], [-2.007, -1.158, -4.506], [-2.007, -8.11, -4.506], [-4.013, -4.634, -4.506], [0.0, -4.634, -4.506], [-6.02, -1.158, -2.048], [-6.02, -8.11, -2.048], [-2.007, -1.158, -2.048], [-2.007, -8.11, -2.048], [-4.013, -4.634, -2.048], [0.0, -4.634, -2.048], [-4.013, 0.0, -1.229], [-4.013, -6.951, -1.229], [0.0, 0.0, -1.229], [0.0, -6.951, -1.229], [-2.007, -3.476, -1.229], [-6.02, -3.476, -1.229], [-4.013, 0.0, 1.229], [-4.013, -6.951, 1.229], [0.0, 0.0, 1.229], [0.0, -6.951, 1.229], [-2.007, -3.476, 1.229], [-6.02, -3.476, 1.229], [0.0, -9.268, 2.048], [-2.007, -5.793, 2.048], [-4.013, -9.268, 2.048], [-6.02, -5.793, 2.048], [0.0, -2.317, 2.048], [-4.013, -2.317, 2.048], [0.0, -9.268, 4.506], [-2.007, -5.793, 4.506], [-4.013, -9.268, 4.506], [-6.02, -5.793, 4.506], [0.0, -2.317, 4.506], [-4.013, -2.317, 4.506], [-6.02, -8.11, 5.325], [0.0, -4.634, 5.325], [-2.007, -8.11, 5.325], [-4.013, -4.634, 5.325], [-6.02, -1.158, 5.325], [-2.007, -1.158, 5.325], [0.016, -4.631, 7.778], [-2.016, -1.124, 7.788], [-6.025, -1.157, 7.789], [-6.023, -8.146, 7.777], [-4.011, -4.652, 7.794], [-2.031, -8.096, 7.794], [-1.996, -3.449, 8.555], [0.014, -6.962, 8.581], [-2.033, -10.404, 8.634], [-6.006, -3.477, 8.617], [-8.021, -0.016, 8.669], [-4.058, -6.975, 8.653], [-2.011, -3.416, 11.005], [-2.071, -10.372, 11.109], [0.061, -6.95, 11.04], [-6.028, -3.522, 11.086], [-5.998, -10.428, 11.167], [-4.091, -7.026, 11.136], [-2.028, -5.796, 11.642], [-4.054, -2.287, 11.886], [-0.02, -9.267, 11.95], [0.042, -2.371, 12.031], [-6.032, -5.785, 12.091], [-4.03, -9.291, 12.208], [-2.949, -2.046, 13.976], [-2.232, -5.79, 14.026], [-0.203, -7.553, 14.243], [0.17, -10.08, 14.252], [-0.827, -3.556, 14.236], [-7.484, -1.356, 14.408], [-6.61, -5.132, 14.426], [-4.069, -9.416, 14.749], [-4.415, -6.37, 15.056], [-5.238, -2.744, 15.01], [-2.387, -7.688, 15.714], [-3.884, -0.387, 15.695], [-3.034, -4.028, 15.612], [-0.643, -5.541, 15.992], [-1.536, -1.607, 16.01], [-0.279, -8.865, 16.426], [1.919, -9.942, 16.277], [-6.644, -6.933, 16.344], [0.537, -3.219, 16.344], [-6.169, -0.986, 16.68], [-5.429, -4.682, 16.798], [-4.591, -8.08, 17.085], [-3.14, -5.828, 17.46], [-3.892, -2.384, 17.354], [-2.501, -9.41, 17.651], [-1.67, -3.683, 17.774], [-2.375, -0.342, 18.067], [-1.044, -7.124, 18.042], [0.509, -5.034, 18.318], [-0.167, -1.567, 18.303], [1.208, -8.549, 18.441], [-6.033, -2.878, 18.699], [-4.665, -9.967, 18.876], [-5.354, -6.338, 18.85], [-3.928, -4.177, 19.274], [-4.553, -0.864, 19.416], [-3.222, -7.664, 19.408], [-2.323, -2.153, 19.858], [-0.966, -9.012, 19.867], [-1.664, -5.397, 19.816], [0.388, -6.827, 20.262], [-0.239, -3.387, 20.238], [1.086, -10.443, 20.291], [-6.24, -4.694, 20.691], [-6.858, -1.38, 20.735], [-5.568, -8.262, 20.665], [-4.005, -5.976, 21.159], [-4.63, -2.654, 21.274], [-3.289, -9.542, 21.196], [-2.52, -3.951, 21.782], [-3.222, -0.499, 21.739], [-1.886, -7.272, 21.691], [-0.351, -5.202, 22.203], [-1.026, -1.826, 22.195], [0.274, -8.714, 22.1], [-6.839, -3.101, 22.717], [-5.498, -10.074, 22.548], [-6.191, -6.572, 22.5], [-4.704, -4.478, 23.137], [-5.369, -0.944, 23.115], [-4.06, -7.848, 22.984]]}, "structure_relaxed_in_r2scan": {"lattice_angstrom": [[-8.027, 0.0, 0.0], [2.007, -10.427, 0.0], [3.705, 0.569, 40.416]], "species": ["Ru", "Ru", "Ru", "Zn", "Zn", "Zn", "Ru", "Ru", "Ru", "Zn", "Zn", "Zn", "Zn", "Zn", "Zn", "Zn", "Zn", "Zn", "Zn", "Zn", "Zn", "Ge", "Ge", "Ge", "Ge", "Ge", "Ge", "Ge", "Ge", "Ge", "Ge", "Ge", "Ge", "Ge", "Ge", "Ge", "Ge", "Ge", "Ge", "Ge", "Ge", "Ge", "Ge", "Ge", "Ge", "Ge", "Ge", "Ge", "Ge", "Ge", "Ge", "Ge", "Ge", "Ge", "Ge", "Ge", "Ge", "Ge", "Ge", "Ge", "Ge", "Ge", "Ge", "Ge", "Ge", "Ge", "Ge", "Ge", "Ge", "Ge", "Ge", "Ge", "Ge", "Ge", "Ge", "Ge", "Ge", "Ge", "Ge", "Ge", "Ge", "Ge", "Ge", "Ge", "Ge", "Ge", "Ge", "Ge", "Ge", "Ge", "Ge", "Ge", "Ge", "Ge", "Ge", "Ge", "Ge", "Ge", "Ge", "Ge", "Ge", "Ge", "Ge", "Ge", "Ge", "Ge", "Ge", "Ge", "Ge", "Ge", "Ge", "Ge", "Ge", "Ge", "Ge", "Ge", "Ge", "Ge", "Zn", "Ge", "Zn", "Zn", "Zn", "Zn", "Zn", "Zn", "Zn", "Zn", "Zn", "Zn", "Zn", "Ru", "Ru", "Ru", "Zn", "Zn", "Zn", "Ru", "Ru", "Ru", "Zn", "Zn", "Zn", "Zn", "Zn", "Zn", "Zn", "Zn", "Zn", "Zn", "Zn", "Zn", "Zn", "Zn", "Zn", "Ru", "Ru", "Ru", "Zn", "Zn", "Zn", "Ru", "Ru", "Ru", "Zn", "Zn", "Zn", "Zn", "Zn", "Zn", "Zn", "Zn", "Zn", "Zn", "Zn", "Zn", "Zn", "Zn", "Zn"], "cartesian_positions_angstrom": [[-5.582, -9.628, -16.79], [-6.878, -2.904, -16.672], [-6.237, -6.259, -16.575], [-5.589, -0.692, -16.434], [-4.186, -7.604, -16.314], [-4.808, -4.191, -16.252], [-2.144, -9.004, -16.108], [-2.716, -5.615, -16.0], [-3.524, -2.03, -15.967], [-1.189, -3.455, -15.507], [-0.504, -6.878, -15.543], [0.138, -10.064, -15.538], [-7.83, -1.153, -15.007], [-6.309, -8.026, -14.669], [-7.187, -4.721, -14.632], [-4.258, -9.512, -14.5], [-5.606, -2.373, -14.384], [-4.754, -5.896, -14.307], [-3.229, -3.899, -14.094], [-2.455, -7.414, -14.106], [-4.026, -0.153, -14.099], [-1.922, -1.594, -13.959], [0.051, -4.596, -12.186], [-6.038, -1.116, -12.121], [-6.045, -8.107, -12.11], [-4.126, -4.618, -11.895], [-2.031, -7.984, -11.825], [-2.097, -1.168, -11.608], [0.04, -6.858, -11.139], [-6.018, -10.386, -11.133], [-6.098, -3.413, -11.086], [-1.979, -3.573, -11.067], [-4.104, -6.95, -11.034], [-2.119, -10.33, -11.031], [0.014, -6.934, -8.655], [-8.025, 0.005, -8.645], [-6.04, -3.439, -8.616], [-1.998, -3.521, -8.594], [-4.073, -6.93, -8.578], [-4.052, 0.025, -8.57], [0.002, -9.252, -7.815], [-4.012, -2.318, -7.799], [-0.015, -2.304, -7.787], [-2.014, -5.825, -7.788], [-6.052, -5.754, -7.773], [-4.05, -9.249, -7.77], [0.0, -2.317, -5.325], [0.0, -9.268, -5.325], [-4.013, -2.317, -5.325], [-4.013, -9.268, -5.325], [-6.02, -5.793, -5.325], [-2.007, -5.793, -5.325], [-6.02, -1.158, -4.506], [-6.02, -8.11, -4.506], [-2.007, -1.158, -4.506], [-2.007, -8.11, -4.506], [-4.013, -4.634, -4.506], [0.0, -4.634, -4.506], [-6.02, -1.158, -2.048], [-6.02, -8.11, -2.048], [-2.007, -1.158, -2.048], [-2.007, -8.11, -2.048], [-4.013, -4.634, -2.048], [0.0, -4.634, -2.048], [-4.013, 0.0, -1.229], [-4.013, -6.951, -1.229], [0.0, 0.0, -1.229], [0.0, -6.951, -1.229], [-2.007, -3.476, -1.229], [-6.02, -3.476, -1.229], [-4.013, 0.0, 1.229], [-4.013, -6.951, 1.229], [0.0, 0.0, 1.229], [0.0, -6.951, 1.229], [-2.007, -3.476, 1.229], [-6.02, -3.476, 1.229], [0.0, -9.268, 2.048], [-2.007, -5.793, 2.048], [-4.013, -9.268, 2.048], [-6.02, -5.793, 2.048], [0.0, -2.317, 2.048], [-4.013, -2.317, 2.048], [0.0, -9.268, 4.506], [-2.007, -5.793, 4.506], [-4.013, -9.268, 4.506], [-6.02, -5.793, 4.506], [0.0, -2.317, 4.506], [-4.013, -2.317, 4.506], [-6.02, -8.11, 5.325], [0.0, -4.634, 5.325], [-2.007, -8.11, 5.325], [-4.013, -4.634, 5.325], [-6.02, -1.158, 5.325], [-2.007, -1.158, 5.325], [0.028, -4.642, 7.783], [-2.002, -1.128, 7.793], [-6.004, -1.17, 7.787], [-6.004, -8.149, 7.779], [-3.999, -4.659, 7.796], [-2.012, -8.104, 7.798], [-1.986, -3.452, 8.548], [0.032, -6.974, 8.58], [-2.019, -10.412, 8.632], [-5.991, -3.486, 8.608], [-7.993, -0.031, 8.656], [-4.036, -6.98, 8.645], [-1.994, -3.452, 11.002], [-2.052, -10.404, 11.106], [0.105, -6.982, 11.038], [-6.008, -3.562, 11.074], [-5.95, -10.453, 11.154], [-4.06, -7.044, 11.127], [-1.981, -5.831, 11.621], [-4.042, -2.326, 11.866], [0.02, -9.309, 11.903], [0.066, -2.41, 12.018], [-5.995, -5.813, 12.093], [-3.998, -9.299, 12.2], [-2.944, -2.054, 13.971], [-2.235, -5.751, 14.002], [-0.244, -7.505, 14.237], [0.165, -10.038, 14.222], [-0.83, -3.547, 14.245], [-7.494, -1.36, 14.411], [-6.649, -5.107, 14.408], [-4.078, -9.382, 14.755], [-4.422, -6.329, 15.002], [-5.234, -2.712, 15.019], [-2.392, -7.632, 15.719], [-3.881, -0.362, 15.677], [-3.016, -4.02, 15.614], [-0.62, -5.487, 16.026], [-1.544, -1.571, 15.992], [-0.286, -8.846, 16.382], [1.919, -9.908, 16.249], [-6.656, -6.923, 16.305], [0.527, -3.186, 16.363], [-6.179, -0.968, 16.663], [-5.434, -4.666, 16.751], [-4.61, -8.035, 17.051], [-3.147, -5.817, 17.461], [-3.903, -2.364, 17.34], [-2.516, -9.376, 17.608], [-1.678, -3.657, 17.771], [-2.391, -0.298, 18.043], [-1.051, -7.13, 18.023], [0.532, -5.024, 18.318], [-0.164, -1.519, 18.293], [1.199, -8.529, 18.43], [-6.021, -2.852, 18.711], [-4.659, -9.915, 18.856], [-5.344, -6.321, 18.843], [-3.923, -4.168, 19.287], [-4.572, -0.813, 19.408], [-3.232, -7.663, 19.385], [-2.332, -2.108, 19.826], [-0.988, -9.008, 19.87], [-1.662, -5.396, 19.788], [0.369, -6.834, 20.259], [-0.248, -3.369, 20.215], [1.064, -10.408, 20.288], [-6.263, -4.706, 20.692], [-6.892, -1.326, 20.726], [-5.588, -8.258, 20.679], [-4.029, -5.992, 21.148], [-4.664, -2.626, 21.225], [-3.32, -9.526, 21.205], [-2.576, -3.952, 21.752], [-3.26, -0.482, 21.738], [-1.932, -7.275, 21.69], [-0.408, -5.211, 22.169], [-1.079, -1.826, 22.159], [0.249, -8.694, 22.111], [-6.875, -3.095, 22.646], [-5.531, -10.072, 22.58], [-6.218, -6.558, 22.516], [-4.729, -4.443, 23.122], [-5.402, -0.943, 23.112], [-4.088, -7.85, 23.008]]}}, {"contact_face": "(101)", "contact_strains_percent": [0.3, -5.9], "area_angstrom2": 83.7, "formula": "Ge97Ru18Zn64", "electron_barrier_eV": 0.65, "hole_barrier_eV": 0.0, "interface_energy_J_per_m2": 0.98, "k_mesh": [4, 4, 1], "largest_force_eV_per_angstrom": 0.081, "relaxation_settled": true, "thickest_mixed_layer_angstrom": 0.3, "contact_atoms": 82, "contact_atoms_over_3.6_angstrom_from_the_semiconductors": 58, "structure_from_the_learned_potential": {"lattice_angstrom": [[-8.027, 0.0, 0.0], [2.007, -10.427, 0.0], [3.534, 3.042, 40.362]], "species": ["Ru", "Ru", "Ru", "Zn", "Zn", "Zn", "Ru", "Ru", "Ru", "Zn", "Zn", "Zn", "Zn", "Zn", "Zn", "Zn", "Zn", "Zn", "Zn", "Zn", "Zn", "Zn", "Ge", "Ge", "Ge", "Ge", "Ge", "Ge", "Ge", "Ge", "Ge", "Ge", "Ge", "Ge", "Ge", "Ge", "Ge", "Ge", "Ge", "Ge", "Ge", "Ge", "Ge", "Ge", "Ge", "Ge", "Ge", "Ge", "Ge", "Ge", "Ge", "Ge", "Ge", "Ge", "Ge", "Ge", "Ge", "Ge", "Ge", "Ge", "Ge", "Ge", "Ge", "Ge", "Ge", "Ge", "Ge", "Ge", "Ge", "Ge", "Ge", "Ge", "Ge", "Ge", "Ge", "Ge", "Ge", "Ge", "Ge", "Ge", "Ge", "Ge", "Ge", "Ge", "Ge", "Ge", "Ge", "Ge", "Ge", "Ge", "Ge", "Ge", "Ge", "Ge", "Ge", "Ge", "Ge", "Ge", "Ge", "Ge", "Ge", "Ge", "Ge", "Ge", "Ge", "Ge", "Ge", "Ge", "Ge", "Ge", "Ge", "Ge", "Ge", "Ge", "Ge", "Ge", "Ge", "Ge", "Zn", "Ge", "Zn", "Zn", "Zn", "Zn", "Zn", "Zn", "Zn", "Zn", "Zn", "Zn", "Zn", "Ru", "Ru", "Ru", "Zn", "Zn", "Zn", "Ru", "Ru", "Ru", "Zn", "Zn", "Zn", "Zn", "Zn", "Zn", "Zn", "Zn", "Zn", "Zn", "Zn", "Zn", "Zn", "Zn", "Zn", "Ru", "Ru", "Ru", "Zn", "Zn", "Zn", "Ru", "Ru", "Ru", "Zn", "Zn", "Zn", "Zn", "Zn", "Zn", "Zn", "Zn", "Zn", "Zn", "Zn", "Zn", "Zn", "Zn", "Zn"], "cartesian_positions_angstrom": [[-2.916, -9.329, -16.68], [-3.665, -5.896, -16.557], [-4.291, -2.536, -16.624], [-6.279, -1.042, -16.463], [-5.756, -4.542, -16.176], [-5.023, -8.032, -16.221], [1.63, -10.217, -16.09], [0.265, -3.035, -16.038], [0.905, -6.653, -15.86], [-1.381, -5.216, -15.481], [-0.564, -8.91, -15.484], [-1.992, -2.034, -15.432], [-3.988, -0.594, -14.926], [-2.742, -7.605, -14.674], [-3.624, -4.072, -14.609], [-4.28, -9.895, -14.418], [-5.816, -2.471, -14.352], [-5.066, -6.233, -14.245], [-6.476, -8.602, -14.111], [0.592, -4.587, -14.086], [-0.155, -1.28, -14.006], [-0.414, -6.908, -13.671], [-1.956, -1.229, -12.189], [-4.063, -4.599, -12.124], [-2.053, -8.036, -12.078], [-6.031, -1.114, -12.109], [0.008, -4.668, -11.768], [-6.046, -8.131, -11.802], [-1.953, -10.414, -11.295], [-2.048, -3.476, -11.141], [-4.022, -6.889, -11.109], [-0.027, -0.052, -11.051], [-5.992, -3.43, -11.087], [-0.021, -6.973, -10.913], [-1.983, -10.417, -8.739], [-2.024, -3.465, -8.654], [-4.007, -6.943, -8.628], [-8.003, -0.035, -8.593], [-5.99, -3.449, -8.615], [-0.016, -6.966, -8.487], [-3.984, -9.276, -7.814], [-3.999, -2.281, -7.798], [0.002, -2.344, -7.786], [-6.005, -5.774, -7.786], [0.009, -9.308, -7.783], [-2.029, -5.768, -7.773], [0.0, -2.317, -5.325], [0.0, -9.268, -5.325], [-4.013, -2.317, -5.325], [-4.013, -9.268, -5.325], [-6.02, -5.793, -5.325], [-2.007, -5.793, -5.325], [-6.02, -1.158, -4.506], [-6.02, -8.11, -4.506], [-2.007, -1.158, -4.506], [-2.007, -8.11, -4.506], [-4.013, -4.634, -4.506], [0.0, -4.634, -4.506], [-6.02, -1.158, -2.048], [-6.02, -8.11, -2.048], [-2.007, -1.158, -2.048], [-2.007, -8.11, -2.048], [-4.013, -4.634, -2.048], [0.0, -4.634, -2.048], [-4.013, 0.0, -1.229], [-4.013, -6.951, -1.229], [0.0, 0.0, -1.229], [0.0, -6.951, -1.229], [-2.007, -3.476, -1.229], [-6.02, -3.476, -1.229], [-4.013, 0.0, 1.229], [-4.013, -6.951, 1.229], [0.0, 0.0, 1.229], [0.0, -6.951, 1.229], [-2.007, -3.476, 1.229], [-6.02, -3.476, 1.229], [0.0, -9.268, 2.048], [-2.007, -5.793, 2.048], [-4.013, -9.268, 2.048], [-6.02, -5.793, 2.048], [0.0, -2.317, 2.048], [-4.013, -2.317, 2.048], [0.0, -9.268, 4.506], [-2.007, -5.793, 4.506], [-4.013, -9.268, 4.506], [-6.02, -5.793, 4.506], [0.0, -2.317, 4.506], [-4.013, -2.317, 4.506], [-6.02, -8.11, 5.325], [0.0, -4.634, 5.325], [-2.007, -8.11, 5.325], [-4.013, -4.634, 5.325], [-6.02, -1.158, 5.325], [-2.007, -1.158, 5.325], [0.009, -4.602, 7.772], [-4.034, -4.679, 7.779], [-5.989, -8.118, 7.787], [-2.025, -1.118, 7.793], [-6.037, -1.177, 7.798], [-2.017, -8.121, 7.804], [-2.047, -3.462, 8.496], [0.022, -6.93, 8.519], [-4.059, -0.011, 8.658], [-5.997, -3.493, 8.663], [0.006, 0.01, 8.671], [-4.007, -6.978, 8.707], [-2.108, -3.493, 10.905], [0.049, -6.904, 10.951], [-4.077, -0.02, 11.149], [-5.985, -3.492, 11.16], [2.009, -10.381, 11.167], [-3.973, -7.019, 11.228], [-0.093, -2.369, 11.682], [-0.06, -9.193, 11.843], [-1.954, -5.745, 11.866], [-3.961, -2.345, 12.12], [-5.955, -5.805, 12.11], [-4.03, -9.306, 12.25], [0.312, -6.542, 13.776], [-0.271, -2.675, 14.05], [-0.623, -8.879, 14.15], [-1.706, -5.062, 14.162], [-2.41, -1.352, 14.292], [-3.994, -3.593, 14.429], [-4.658, -0.153, 14.576], [-4.562, -8.909, 14.76], [-5.366, -6.028, 14.85], [-6.171, -2.271, 15.171], [-0.2, -0.694, 15.578], [0.538, -4.532, 15.571], [1.236, -8.183, 15.704], [-0.869, -6.763, 16.043], [-1.867, -3.322, 16.044], [-0.534, -10.128, 16.284], [-3.13, -5.584, 16.21], [-2.518, -8.608, 16.316], [-3.933, -1.875, 16.457], [-5.148, -4.141, 16.756], [-5.906, -0.275, 16.875], [-4.637, -7.503, 16.972], [-6.762, -6.146, 17.447], [-6.153, -9.677, 17.603], [-7.434, -2.676, 17.392], [-0.209, -8.272, 18.026], [-1.586, -1.449, 17.882], [-0.89, -4.859, 17.857], [-2.413, -6.961, 18.336], [-3.827, -0.031, 18.418], [-3.113, -3.584, 18.318], [-3.937, -9.099, 18.908], [-5.284, -2.21, 18.714], [-4.602, -5.649, 18.817], [-6.062, -7.762, 19.395], [-7.369, -0.91, 19.33], [-6.7, -4.316, 19.302], [0.378, -10.076, 19.807], [-0.914, -3.078, 19.789], [-0.27, -6.421, 19.845], [-2.344, -5.115, 20.261], [-1.641, -8.609, 20.262], [-2.981, -1.749, 20.234], [-3.722, -7.202, 20.695], [-5.032, -0.399, 20.686], [-4.408, -3.779, 20.686], [-5.98, -5.929, 21.245], [-5.312, -9.511, 21.164], [-6.622, -2.526, 21.199], [0.664, -8.144, 21.68], [-0.71, -1.243, 21.726], [-0.043, -4.591, 21.76], [-1.518, -6.741, 22.117], [-0.845, -10.318, 22.117], [-2.228, -3.319, 22.203], [-3.096, -8.955, 22.448], [-4.416, -2.001, 22.628], [-3.773, -5.425, 22.6], [-5.216, -7.681, 23.064], [-6.566, -0.666, 23.031], [-5.913, -4.103, 23.166]]}, "structure_relaxed_in_r2scan": {"lattice_angstrom": [[-8.027, 0.0, 0.0], [2.007, -10.427, 0.0], [3.58, 3.059, 40.365]], "species": ["Ru", "Ru", "Ru", "Zn", "Zn", "Zn", "Ru", "Ru", "Ru", "Zn", "Zn", "Zn", "Zn", "Zn", "Zn", "Zn", "Zn", "Zn", "Zn", "Zn", "Zn", "Zn", "Ge", "Ge", "Ge", "Ge", "Ge", "Ge", "Ge", "Ge", "Ge", "Ge", "Ge", "Ge", "Ge", "Ge", "Ge", "Ge", "Ge", "Ge", "Ge", "Ge", "Ge", "Ge", "Ge", "Ge", "Ge", "Ge", "Ge", "Ge", "Ge", "Ge", "Ge", "Ge", "Ge", "Ge", "Ge", "Ge", "Ge", "Ge", "Ge", "Ge", "Ge", "Ge", "Ge", "Ge", "Ge", "Ge", "Ge", "Ge", "Ge", "Ge", "Ge", "Ge", "Ge", "Ge", "Ge", "Ge", "Ge", "Ge", "Ge", "Ge", "Ge", "Ge", "Ge", "Ge", "Ge", "Ge", "Ge", "Ge", "Ge", "Ge", "Ge", "Ge", "Ge", "Ge", "Ge", "Ge", "Ge", "Ge", "Ge", "Ge", "Ge", "Ge", "Ge", "Ge", "Ge", "Ge", "Ge", "Ge", "Ge", "Ge", "Ge", "Ge", "Ge", "Ge", "Ge", "Ge", "Zn", "Ge", "Zn", "Zn", "Zn", "Zn", "Zn", "Zn", "Zn", "Zn", "Zn", "Zn", "Zn", "Ru", "Ru", "Ru", "Zn", "Zn", "Zn", "Ru", "Ru", "Ru", "Zn", "Zn", "Zn", "Zn", "Zn", "Zn", "Zn", "Zn", "Zn", "Zn", "Zn", "Zn", "Zn", "Zn", "Zn", "Ru", "Ru", "Ru", "Zn", "Zn", "Zn", "Ru", "Ru", "Ru", "Zn", "Zn", "Zn", "Zn", "Zn", "Zn", "Zn", "Zn", "Zn", "Zn", "Zn", "Zn", "Zn", "Zn", "Zn"], "cartesian_positions_angstrom": [[-2.928, -9.303, -16.63], [-3.666, -5.929, -16.533], [-4.304, -2.557, -16.59], [-6.304, -1.052, -16.461], [-5.764, -4.562, -16.204], [-5.042, -8.036, -16.236], [1.615, -10.197, -16.073], [0.242, -3.082, -16.04], [0.88, -6.656, -15.854], [-1.382, -5.241, -15.506], [-0.566, -8.905, -15.499], [-2.005, -2.042, -15.465], [-4.029, -0.606, -14.97], [-2.736, -7.574, -14.672], [-3.656, -4.106, -14.612], [-4.305, -9.912, -14.416], [-5.833, -2.486, -14.354], [-5.095, -6.246, -14.262], [-6.465, -8.579, -14.105], [0.581, -4.581, -14.076], [-0.184, -1.325, -14.02], [-0.395, -6.887, -13.639], [-1.929, -1.212, -12.15], [-4.057, -4.578, -12.111], [-2.031, -8.028, -12.054], [-6.03, -1.12, -12.083], [0.018, -4.667, -11.749], [-6.003, -8.136, -11.781], [-1.935, -10.413, -11.274], [-2.038, -3.464, -11.125], [-4.004, -6.869, -11.099], [-0.014, -0.048, -11.02], [-5.985, -3.437, -11.058], [0.002, -6.972, -10.911], [-1.986, -10.42, -8.73], [-2.022, -3.475, -8.646], [-4.007, -6.941, -8.623], [-8.004, -0.027, -8.571], [-5.994, -3.448, -8.597], [-0.013, -6.97, -8.482], [-3.982, -9.27, -7.815], [-3.997, -2.287, -7.795], [-0.003, -2.342, -7.785], [-6.006, -5.776, -7.79], [0.002, -9.306, -7.782], [-2.028, -5.773, -7.772], [0.0, -2.317, -5.325], [0.0, -9.268, -5.325], [-4.013, -2.317, -5.325], [-4.013, -9.268, -5.325], [-6.02, -5.793, -5.325], [-2.007, -5.793, -5.325], [-6.02, -1.158, -4.506], [-6.02, -8.11, -4.506], [-2.007, -1.158, -4.506], [-2.007, -8.11, -4.506], [-4.013, -4.634, -4.506], [0.0, -4.634, -4.506], [-6.02, -1.158, -2.048], [-6.02, -8.11, -2.048], [-2.007, -1.158, -2.048], [-2.007, -8.11, -2.048], [-4.013, -4.634, -2.048], [0.0, -4.634, -2.048], [-4.013, 0.0, -1.229], [-4.013, -6.951, -1.229], [0.0, 0.0, -1.229], [0.0, -6.951, -1.229], [-2.007, -3.476, -1.229], [-6.02, -3.476, -1.229], [-4.013, 0.0, 1.229], [-4.013, -6.951, 1.229], [0.0, 0.0, 1.229], [0.0, -6.951, 1.229], [-2.007, -3.476, 1.229], [-6.02, -3.476, 1.229], [0.0, -9.268, 2.048], [-2.007, -5.793, 2.048], [-4.013, -9.268, 2.048], [-6.02, -5.793, 2.048], [0.0, -2.317, 2.048], [-4.013, -2.317, 2.048], [0.0, -9.268, 4.506], [-2.007, -5.793, 4.506], [-4.013, -9.268, 4.506], [-6.02, -5.793, 4.506], [0.0, -2.317, 4.506], [-4.013, -2.317, 4.506], [-6.02, -8.11, 5.325], [0.0, -4.634, 5.325], [-2.007, -8.11, 5.325], [-4.013, -4.634, 5.325], [-6.02, -1.158, 5.325], [-2.007, -1.158, 5.325], [-0.002, -4.586, 7.775], [-4.05, -4.66, 7.776], [-6.0, -8.109, 7.786], [-2.028, -1.109, 7.792], [-6.045, -1.157, 7.798], [-2.024, -8.103, 7.808], [-2.066, -3.448, 8.491], [0.014, -6.909, 8.512], [-4.061, 0.004, 8.639], [-6.009, -3.47, 8.658], [-0.006, 0.022, 8.667], [-4.022, -6.958, 8.687], [-2.147, -3.482, 10.899], [0.025, -6.886, 10.947], [-4.088, 0.007, 11.119], [-6.016, -3.476, 11.159], [1.986, -10.374, 11.16], [-4.003, -7.02, 11.192], [-0.139, -2.357, 11.679], [-0.074, -9.167, 11.826], [-1.999, -5.736, 11.833], [-3.994, -2.304, 12.104], [-5.974, -5.799, 12.082], [-4.041, -9.3, 12.217], [0.291, -6.549, 13.758], [-0.267, -2.692, 14.066], [-0.622, -8.882, 14.14], [-1.73, -5.086, 14.139], [-2.416, -1.418, 14.293], [-3.962, -3.616, 14.444], [-4.638, -0.183, 14.583], [-4.523, -8.931, 14.742], [-5.383, -6.032, 14.845], [-6.164, -2.29, 15.163], [-0.192, -0.687, 15.577], [0.529, -4.544, 15.598], [1.223, -8.202, 15.721], [-0.861, -6.725, 16.046], [-1.884, -3.393, 16.044], [-0.542, -10.158, 16.237], [-3.153, -5.621, 16.205], [-2.496, -8.609, 16.304], [-3.914, -1.899, 16.488], [-5.15, -4.144, 16.731], [-5.889, -0.305, 16.848], [-4.643, -7.533, 16.922], [-6.754, -6.159, 17.444], [-6.142, -9.693, 17.6], [-7.422, -2.672, 17.407], [-0.215, -8.309, 18.001], [-1.575, -1.456, 17.863], [-0.875, -4.845, 17.887], [-2.413, -6.972, 18.33], [-3.82, -0.037, 18.412], [-3.126, -3.603, 18.331], [-3.94, -9.102, 18.882], [-5.286, -2.222, 18.758], [-4.612, -5.684, 18.808], [-6.058, -7.788, 19.377], [-7.36, -0.895, 19.345], [-6.696, -4.339, 19.327], [0.39, -10.089, 19.818], [-0.91, -3.047, 19.797], [-0.27, -6.463, 19.81], [-2.303, -5.116, 20.261], [-1.616, -8.619, 20.269], [-2.996, -1.75, 20.242], [-3.672, -7.204, 20.707], [-5.021, -0.351, 20.7], [-4.379, -3.828, 20.707], [-5.963, -5.968, 21.228], [-5.295, -9.492, 21.171], [-6.584, -2.516, 21.171], [0.691, -8.135, 21.7], [-0.674, -1.236, 21.743], [-0.002, -4.596, 21.734], [-1.468, -6.733, 22.12], [-0.814, -10.318, 22.124], [-2.186, -3.315, 22.201], [-3.062, -8.937, 22.483], [-4.398, -2.01, 22.599], [-3.73, -5.429, 22.6], [-5.195, -7.67, 23.073], [-6.544, -0.663, 23.023], [-5.888, -4.125, 23.136]]}}, {"contact_face": "(101)", "contact_strains_percent": [-0.1, -5.5], "area_angstrom2": 111.6, "formula": "Ge129Ru25Zn90", "electron_barrier_eV": 0.64, "hole_barrier_eV": 0.01, "interface_energy_J_per_m2": 0.96, "rough_electron_barriers_at_the_semiconductors_upper_and_lower_faces_from_the_field_in_its_middle_eV": [0.58, 0.7], "k_mesh": [4, 2, 1], "largest_force_eV_per_angstrom": 0.107, "relaxation_settled": true, "thickest_mixed_layer_angstrom": 0.0, "contact_atoms": 115, "contact_atoms_over_3.6_angstrom_from_the_semiconductors": 84, "structure_from_the_learned_potential": {"lattice_angstrom": [[-8.027, 0.0, 0.0], [4.013, -13.902, 0.0], [-3.76, -0.836, 40.712]], "species": ["Ru", "Ru", "Ru", "Ru", "Zn", "Zn", "Zn", "Zn", "Ru", "Ru", "Ru", "Ru", "Zn", "Zn", "Zn", "Zn", "Zn", "Zn", "Zn", "Zn", "Zn", "Zn", "Zn", "Zn", "Zn", "Zn", "Zn", "Zn", "Zn", "Zn", "Zn", "Ge", "Ge", "Ge", "Ge", "Ge", "Ge", "Ge", "Ge", "Ge", "Ge", "Ge", "Ge", "Ge", "Ge", "Ge", "Ge", "Ge", "Ge", "Ge", "Ge", "Ge", "Ge", "Ge", "Ge", "Ge", "Ge", "Ge", "Ge", "Ge", "Ge", "Ge", "Ge", "Ge", "Ge", "Ge", "Ge", "Ge", "Ge", "Ge", "Ge", "Ge", "Ge", "Ge", "Ge", "Ge", "Ge", "Ge", "Ge", "Ge", "Ge", "Ge", "Ge", "Ge", "Ge", "Ge", "Ge", "Ge", "Ge", "Ge", "Ge", "Ge", "Ge", "Ge", "Ge", "Ge", "Ge", "Ge", "Ge", "Ge", "Ge", "Ge", "Ge", "Ge", "Ge", "Ge", "Ge", "Ge", "Ge", "Ge", "Ge", "Ge", "Ge", "Ge", "Ge", "Ge", "Ge", "Ge", "Ge", "Ge", "Ge", "Ge", "Ge", "Ge", "Ge", "Ge", "Ge", "Ge", "Ge", "Ge", "Ge", "Ge", "Ge", "Ge", "Ge", "Ge", "Ge", "Ge", "Ge", "Ge", "Ge", "Ge", "Ge", "Ge", "Ge", "Ge", "Ge", "Ge", "Ge", "Ge", "Ge", "Ge", "Ge", "Ge", "Ge", "Ge", "Ge", "Ge", "Ge", "Ge", "Ru", "Zn", "Zn", "Zn", "Zn", "Zn", "Zn", "Zn", "Zn", "Zn", "Zn", "Zn", "Zn", "Zn", "Zn", "Zn", "Zn", "Zn", "Zn", "Zn", "Ru", "Ru", "Ru", "Ru", "Zn", "Zn", "Zn", "Zn", "Ru", "Ru", "Ru", "Ru", "Zn", "Zn", "Zn", "Zn", "Zn", "Zn", "Zn", "Zn", "Zn", "Zn", "Zn", "Zn", "Zn", "Zn", "Zn", "Zn", "Zn", "Zn", "Zn", "Zn", "Ru", "Ru", "Ru", "Ru", "Zn", "Zn", "Zn", "Zn", "Ru", "Ru", "Ru", "Ru", "Zn", "Zn", "Zn", "Zn", "Zn", "Zn", "Zn", "Zn", "Zn", "Zn", "Zn", "Zn", "Zn", "Zn", "Zn", "Zn", "Zn", "Zn", "Zn", "Zn"], "cartesian_positions_angstrom": [[-0.628, -3.963, -17.276], [-1.752, -7.581, -17.078], [-2.699, -10.97, -17.061], [-7.659, -0.492, -16.999], [-1.793, -1.808, -16.649], [-2.84, -5.357, -16.642], [3.201, -12.289, -16.628], [-3.903, -8.89, -16.56], [1.941, -10.213, -16.367], [-4.986, -6.741, -16.241], [1.042, -13.516, -16.206], [-3.942, -3.108, -16.22], [-0.388, -11.415, -15.927], [-6.275, -4.498, -15.897], [0.582, -8.101, -15.898], [-5.305, -0.958, -15.795], [-0.641, -5.978, -15.418], [0.408, -2.359, -15.306], [-1.653, -9.385, -15.236], [-2.575, -12.812, -15.198], [-1.896, -3.754, -14.848], [-3.982, -10.776, -14.64], [-0.943, -0.11, -14.624], [-2.938, -7.302, -14.573], [-4.158, -5.023, -14.356], [-3.093, -1.516, -14.328], [2.496, -8.737, -14.338], [1.517, -11.499, -14.219], [1.621, -6.434, -14.094], [-0.423, -13.162, -13.966], [-5.402, -2.808, -13.944], [0.21, -4.324, -13.772], [-4.014, -11.575, -12.243], [-2.089, -8.06, -12.234], [-1.999, -1.203, -12.084], [0.052, -11.586, -12.031], [-5.887, -1.206, -12.049], [2.014, -8.047, -11.972], [-4.048, -4.667, -11.906], [0.014, -4.596, -11.415], [-7.964, -0.014, -11.316], [-2.017, -10.395, -11.3], [2.059, -10.413, -11.146], [-0.08, -7.027, -11.101], [-3.928, 0.002, -11.077], [-4.006, -6.976, -11.043], [-2.081, -3.438, -11.002], [-5.938, -3.432, -10.866], [-2.009, -10.427, -8.75], [-8.004, 0.003, -8.754], [2.024, -10.429, -8.652], [-0.034, -7.008, -8.621], [0.019, -13.88, -8.606], [-4.009, -6.969, -8.592], [-2.034, -3.449, -8.56], [-5.991, -3.466, -8.458], [-2.013, -12.729, -7.831], [2.047, -12.744, -7.814], [-3.994, -9.288, -7.802], [-0.01, -9.315, -7.801], [-0.004, -2.284, -7.787], [-6.039, -5.83, -7.782], [-2.012, -5.794, -7.78], [-4.003, -2.274, -7.735], [0.0, -2.317, -5.325], [2.007, -12.744, -5.325], [0.0, -9.268, -5.325], [-4.013, -2.317, -5.325], [-2.007, -12.744, -5.325], [-4.013, -9.268, -5.325], [-6.02, -5.793, -5.325], [-2.007, -5.793, -5.325], [-6.02, -1.158, -4.506], [-4.013, -11.585, -4.506], [2.007, -8.11, -4.506], [-2.007, -1.158, -4.506], [0.0, -11.585, -4.506], [-2.007, -8.11, -4.506], [-4.013, -4.634, -4.506], [0.0, -4.634, -4.506], [-6.02, -1.158, -2.048], [-4.013, -11.585, -2.048], [2.007, -8.11, -2.048], [-2.007, -1.158, -2.048], [0.0, -11.585, -2.048], [-2.007, -8.11, -2.048], [-4.013, -4.634, -2.048], [0.0, -4.634, -2.048], [-4.013, 0.0, -1.229], [-2.007, -10.427, -1.229], [-4.013, -6.951, -1.229], [0.0, 0.0, -1.229], [2.007, -10.427, -1.229], [0.0, -6.951, -1.229], [-2.007, -3.476, -1.229], [-6.02, -3.476, -1.229], [-4.013, 0.0, 1.229], [-2.007, -10.427, 1.229], [-4.013, -6.951, 1.229], [0.0, 0.0, 1.229], [2.007, -10.427, 1.229], [0.0, -6.951, 1.229], [-2.007, -3.476, 1.229], [-6.02, -3.476, 1.229], [2.007, -12.744, 2.048], [0.0, -9.268, 2.048], [-2.007, -5.793, 2.048], [-2.007, -12.744, 2.048], [-4.013, -9.268, 2.048], [-6.02, -5.793, 2.048], [0.0, -2.317, 2.048], [-4.013, -2.317, 2.048], [2.007, -12.744, 4.506], [0.0, -9.268, 4.506], [-2.007, -5.793, 4.506], [-2.007, -12.744, 4.506], [-4.013, -9.268, 4.506], [-6.02, -5.793, 4.506], [0.0, -2.317, 4.506], [-4.013, -2.317, 4.506], [-4.013, -11.585, 5.325], [2.007, -8.11, 5.325], [0.0, -4.634, 5.325], [0.0, -11.585, 5.325], [-2.007, -8.11, 5.325], [-4.013, -4.634, 5.325], [-6.02, -1.158, 5.325], [-2.007, -1.158, 5.325], [0.012, -4.66, 7.76], [-1.994, -8.127, 7.78], [-6.052, -1.148, 7.788], [2.039, -8.089, 7.792], [-4.008, -11.609, 7.794], [0.013, -11.556, 7.797], [-2.018, -1.133, 7.804], [-4.055, -4.647, 7.813], [-1.997, -3.494, 8.544], [-0.034, -13.88, 8.592], [0.003, -6.958, 8.601], [2.049, -10.401, 8.61], [-6.074, -3.459, 8.631], [-2.02, -10.437, 8.637], [-3.965, -6.965, 8.661], [-0.013, -0.011, 8.707], [-2.038, -3.513, 10.973], [-0.063, -13.852, 11.061], [-0.012, -6.933, 11.062], [2.099, -10.355, 11.079], [-6.224, -3.5, 11.113], [-2.042, -10.385, 11.12], [-3.901, -6.97, 11.139], [-0.038, -0.036, 11.238], [-4.126, -2.354, 11.724], [0.022, -9.276, 11.852], [-5.966, -5.85, 11.843], [1.967, -12.69, 11.891], [-2.056, -12.691, 12.053], [-3.965, -9.209, 12.202], [-1.948, -5.92, 12.304], [-0.065, -2.286, 12.39], [-2.283, -3.51, 13.337], [-4.664, -4.72, 13.782], [-3.713, -1.4, 13.943], [1.3, -11.736, 13.965], [-6.034, -2.594, 14.175], [1.331, -6.359, 14.144], [0.322, -9.368, 14.218], [-0.925, -13.083, 14.24], [-1.159, -7.322, 14.424], [-7.248, -0.402, 14.468], [-2.172, -10.898, 14.468], [-0.159, -4.092, 14.527], [-3.564, -8.724, 14.745], [-1.446, -1.752, 15.01], [-2.557, -5.331, 15.094], [-4.508, -12.134, 15.159], [2.297, -9.97, 15.646], [-3.808, -3.195, 15.679], [-4.754, -6.668, 15.706], [1.223, -13.602, 15.702], [-6.186, -4.531, 16.054], [-0.101, -11.364, 16.061], [-5.183, -0.984, 16.109], [0.93, -7.828, 16.174], [-1.224, -9.202, 16.332], [-7.305, -2.354, 16.456], [-0.362, -5.785, 16.494], [-2.312, -12.69, 16.459], [-0.446, -0.219, 16.842], [-2.499, -7.19, 16.842], [-3.376, -10.443, 16.812], [-1.455, -3.621, 16.883], [-3.822, -5.004, 17.482], [-4.838, -8.439, 17.494], [2.204, -11.909, 17.427], [-2.857, -1.521, 17.452], [-6.065, -6.28, 18.004], [0.938, -9.777, 17.922], [-0.088, -13.25, 17.901], [-5.103, -2.892, 17.923], [-0.405, -7.6, 18.391], [-1.377, -11.046, 18.34], [-6.413, -0.671, 18.355], [0.615, -4.147, 18.395], [-1.69, -5.434, 18.838], [-2.67, -8.904, 18.85], [-3.674, -12.357, 18.753], [-0.683, -1.984, 18.82], [-3.9, -6.791, 19.363], [-4.902, -10.262, 19.313], [2.118, -13.737, 19.269], [-2.891, -3.312, 19.321], [-5.276, -4.637, 19.889], [1.708, -8.135, 19.834], [0.718, -11.602, 19.779], [-4.292, -1.166, 19.776], [0.568, -5.968, 20.29], [-0.449, -9.458, 20.254], [-1.443, -12.93, 20.213], [-6.446, -2.491, 20.262], [-1.589, -7.297, 20.716], [-2.601, -10.796, 20.675], [-7.621, -0.35, 20.632], [-0.577, -3.806, 20.742], [-2.951, -5.141, 21.196], [-3.998, -8.649, 21.188], [3.023, -12.125, 21.134], [-1.956, -1.657, 21.169], [-5.239, -6.553, 21.71], [1.774, -10.027, 21.668], [0.809, -13.47, 21.662], [-4.156, -2.958, 21.667], [0.49, -7.846, 22.163], [-0.492, -11.319, 22.118], [-5.488, -0.837, 22.15], [-6.521, -4.306, 22.171], [-0.773, -5.635, 22.628], [-1.806, -9.127, 22.576], [-2.826, -12.625, 22.525], [0.243, -2.094, 22.614], [-3.04, -6.99, 23.059], [-4.084, -10.477, 22.984], [-1.055, -0.01, 23.029], [-2.003, -3.446, 23.068]]}, "structure_relaxed_in_r2scan": {"lattice_angstrom": [[-8.027, 0.0, 0.0], [4.013, -13.902, 0.0], [-3.772, -0.826, 40.669]], "species": ["Ru", "Ru", "Ru", "Ru", "Zn", "Zn", "Zn", "Zn", "Ru", "Ru", "Ru", "Ru", "Zn", "Zn", "Zn", "Zn", "Zn", "Zn", "Zn", "Zn", "Zn", "Zn", "Zn", "Zn", "Zn", "Zn", "Zn", "Zn", "Zn", "Zn", "Zn", "Ge", "Ge", "Ge", "Ge", "Ge", "Ge", "Ge", "Ge", "Ge", "Ge", "Ge", "Ge", "Ge", "Ge", "Ge", "Ge", "Ge", "Ge", "Ge", "Ge", "Ge", "Ge", "Ge", "Ge", "Ge", "Ge", "Ge", "Ge", "Ge", "Ge", "Ge", "Ge", "Ge", "Ge", "Ge", "Ge", "Ge", "Ge", "Ge", "Ge", "Ge", "Ge", "Ge", "Ge", "Ge", "Ge", "Ge", "Ge", "Ge", "Ge", "Ge", "Ge", "Ge", "Ge", "Ge", "Ge", "Ge", "Ge", "Ge", "Ge", "Ge", "Ge", "Ge", "Ge", "Ge", "Ge", "Ge", "Ge", "Ge", "Ge", "Ge", "Ge", "Ge", "Ge", "Ge", "Ge", "Ge", "Ge", "Ge", "Ge", "Ge", "Ge", "Ge", "Ge", "Ge", "Ge", "Ge", "Ge", "Ge", "Ge", "Ge", "Ge", "Ge", "Ge", "Ge", "Ge", "Ge", "Ge", "Ge", "Ge", "Ge", "Ge", "Ge", "Ge", "Ge", "Ge", "Ge", "Ge", "Ge", "Ge", "Ge", "Ge", "Ge", "Ge", "Ge", "Ge", "Ge", "Ge", "Ge", "Ge", "Ge", "Ge", "Ge", "Ge", "Ge", "Ge", "Ge", "Ge", "Ge", "Ru", "Zn", "Zn", "Zn", "Zn", "Zn", "Zn", "Zn", "Zn", "Zn", "Zn", "Zn", "Zn", "Zn", "Zn", "Zn", "Zn", "Zn", "Zn", "Zn", "Ru", "Ru", "Ru", "Ru", "Zn", "Zn", "Zn", "Zn", "Ru", "Ru", "Ru", "Ru", "Zn", "Zn", "Zn", "Zn", "Zn", "Zn", "Zn", "Zn", "Zn", "Zn", "Zn", "Zn", "Zn", "Zn", "Zn", "Zn", "Zn", "Zn", "Zn", "Zn", "Ru", "Ru", "Ru", "Ru", "Zn", "Zn", "Zn", "Zn", "Ru", "Ru", "Ru", "Ru", "Zn", "Zn", "Zn", "Zn", "Zn", "Zn", "Zn", "Zn", "Zn", "Zn", "Zn", "Zn", "Zn", "Zn", "Zn", "Zn", "Zn", "Zn", "Zn", "Zn"], "cartesian_positions_angstrom": [[-0.632, -3.988, -17.224], [-1.713, -7.547, -17.055], [-2.69, -10.995, -17.024], [-7.637, -0.469, -16.947], [-1.773, -1.818, -16.632], [-2.834, -5.352, -16.608], [3.185, -12.275, -16.59], [-3.866, -8.881, -16.547], [1.958, -10.181, -16.338], [-4.97, -6.731, -16.23], [1.033, -13.543, -16.192], [-3.939, -3.115, -16.179], [-0.365, -11.417, -15.924], [-6.273, -4.499, -15.871], [0.602, -8.083, -15.88], [-5.296, -0.956, -15.776], [-0.637, -5.975, -15.366], [0.412, -2.358, -15.284], [-1.638, -9.384, -15.257], [-2.578, -12.805, -15.136], [-1.894, -3.747, -14.804], [-3.967, -10.744, -14.609], [-0.954, -0.102, -14.616], [-2.915, -7.318, -14.555], [-4.157, -5.039, -14.335], [-3.096, -1.514, -14.303], [2.525, -8.711, -14.316], [1.536, -11.521, -14.216], [1.64, -6.424, -14.07], [-0.416, -13.144, -13.946], [-5.39, -2.802, -13.922], [0.216, -4.295, -13.734], [-4.0, -11.579, -12.198], [-2.13, -8.044, -12.191], [-2.017, -1.239, -12.04], [0.055, -11.586, -11.994], [-5.881, -1.222, -11.999], [1.986, -8.069, -11.932], [-4.085, -4.711, -11.878], [0.012, -4.603, -11.368], [-7.978, -0.024, -11.297], [-2.008, -10.378, -11.265], [2.065, -10.43, -11.107], [-0.104, -7.032, -11.079], [-3.934, 0.006, -11.038], [-4.036, -6.998, -10.997], [-2.114, -3.475, -10.989], [-5.932, -3.44, -10.834], [-2.008, -10.433, -8.732], [-8.011, -0.024, -8.741], [2.018, -10.435, -8.628], [-0.045, -6.999, -8.605], [0.007, -13.893, -8.578], [-4.024, -6.982, -8.564], [-2.057, -3.478, -8.546], [-6.012, -3.481, -8.43], [-2.026, -12.736, -7.834], [2.044, -12.755, -7.816], [-3.995, -9.299, -7.793], [-0.014, -9.307, -7.802], [-0.03, -2.306, -7.79], [-6.048, -5.838, -7.778], [-2.027, -5.808, -7.773], [-4.014, -2.289, -7.73], [0.0, -2.317, -5.325], [2.007, -12.744, -5.325], [0.0, -9.268, -5.325], [-4.013, -2.317, -5.325], [-2.007, -12.744, -5.325], [-4.013, -9.268, -5.325], [-6.02, -5.793, -5.325], [-2.007, -5.793, -5.325], [-6.02, -1.158, -4.506], [-4.013, -11.585, -4.506], [2.007, -8.11, -4.506], [-2.007, -1.158, -4.506], [0.0, -11.585, -4.506], [-2.007, -8.11, -4.506], [-4.013, -4.634, -4.506], [0.0, -4.634, -4.506], [-6.02, -1.158, -2.048], [-4.013, -11.585, -2.048], [2.007, -8.11, -2.048], [-2.007, -1.158, -2.048], [0.0, -11.585, -2.048], [-2.007, -8.11, -2.048], [-4.013, -4.634, -2.048], [0.0, -4.634, -2.048], [-4.013, 0.0, -1.229], [-2.007, -10.427, -1.229], [-4.013, -6.951, -1.229], [0.0, 0.0, -1.229], [2.007, -10.427, -1.229], [0.0, -6.951, -1.229], [-2.007, -3.476, -1.229], [-6.02, -3.476, -1.229], [-4.013, 0.0, 1.229], [-2.007, -10.427, 1.229], [-4.013, -6.951, 1.229], [0.0, 0.0, 1.229], [2.007, -10.427, 1.229], [0.0, -6.951, 1.229], [-2.007, -3.476, 1.229], [-6.02, -3.476, 1.229], [2.007, -12.744, 2.048], [0.0, -9.268, 2.048], [-2.007, -5.793, 2.048], [-2.007, -12.744, 2.048], [-4.013, -9.268, 2.048], [-6.02, -5.793, 2.048], [0.0, -2.317, 2.048], [-4.013, -2.317, 2.048], [2.007, -12.744, 4.506], [0.0, -9.268, 4.506], [-2.007, -5.793, 4.506], [-2.007, -12.744, 4.506], [-4.013, -9.268, 4.506], [-6.02, -5.793, 4.506], [0.0, -2.317, 4.506], [-4.013, -2.317, 4.506], [-4.013, -11.585, 5.325], [2.007, -8.11, 5.325], [0.0, -4.634, 5.325], [0.0, -11.585, 5.325], [-2.007, -8.11, 5.325], [-4.013, -4.634, 5.325], [-6.02, -1.158, 5.325], [-2.007, -1.158, 5.325], [0.011, -4.666, 7.756], [-1.996, -8.123, 7.772], [-6.06, -1.15, 7.788], [2.045, -8.096, 7.79], [-4.012, -11.59, 7.787], [0.008, -11.55, 7.804], [-2.017, -1.115, 7.805], [-4.053, -4.651, 7.814], [-1.997, -3.48, 8.496], [-0.044, -13.883, 8.579], [0.011, -6.964, 8.58], [2.047, -10.4, 8.612], [-6.07, -3.461, 8.608], [-2.029, -10.425, 8.629], [-3.962, -6.958, 8.642], [-0.013, 0.01, 8.683], [-2.009, -3.54, 10.938], [-0.054, -13.859, 11.041], [-0.002, -6.941, 11.029], [2.108, -10.374, 11.076], [-6.219, -3.504, 11.085], [-2.063, -10.359, 11.098], [-3.877, -6.958, 11.11], [-0.006, -0.03, 11.197], [-4.097, -2.38, 11.671], [0.018, -9.278, 11.816], [-5.946, -5.855, 11.82], [1.989, -12.72, 11.877], [-2.034, -12.668, 12.008], [-3.97, -9.176, 12.19], [-1.902, -5.912, 12.301], [-0.046, -2.286, 12.352], [-2.271, -3.509, 13.298], [-4.673, -4.695, 13.774], [-3.729, -1.399, 13.904], [1.292, -11.752, 13.952], [-6.047, -2.582, 14.154], [1.339, -6.345, 14.144], [0.305, -9.38, 14.185], [-0.936, -13.075, 14.241], [-1.168, -7.335, 14.413], [-7.262, -0.414, 14.466], [-2.145, -10.876, 14.471], [-0.153, -4.072, 14.514], [-3.557, -8.716, 14.756], [-1.49, -1.763, 15.025], [-2.553, -5.326, 15.049], [-4.495, -12.114, 15.098], [2.295, -9.976, 15.618], [-3.788, -3.185, 15.651], [-4.764, -6.651, 15.706], [1.17, -13.603, 15.69], [-6.162, -4.46, 16.049], [-0.087, -11.328, 16.053], [-5.219, -1.025, 16.087], [0.917, -7.867, 16.145], [-1.265, -9.189, 16.341], [-7.374, -2.343, 16.468], [-0.309, -5.79, 16.455], [-2.285, -12.697, 16.45], [-0.457, -0.162, 16.78], [-2.492, -7.142, 16.829], [-3.395, -10.475, 16.788], [-1.486, -3.683, 16.864], [-3.832, -4.985, 17.471], [-4.829, -8.441, 17.462], [2.193, -11.907, 17.406], [-2.858, -1.53, 17.433], [-6.072, -6.274, 17.967], [0.943, -9.772, 17.918], [-0.099, -13.253, 17.884], [-5.103, -2.867, 17.922], [-0.408, -7.597, 18.37], [-1.386, -11.042, 18.325], [-6.442, -0.661, 18.337], [0.6, -4.139, 18.38], [-1.692, -5.432, 18.839], [-2.685, -8.904, 18.822], [-3.69, -12.357, 18.755], [-0.708, -1.977, 18.793], [-3.903, -6.782, 19.344], [-4.907, -10.254, 19.305], [2.112, -13.736, 19.26], [-2.898, -3.305, 19.317], [-5.282, -4.624, 19.85], [1.713, -8.114, 19.805], [0.712, -11.6, 19.76], [-4.301, -1.153, 19.767], [0.563, -5.958, 20.27], [-0.437, -9.453, 20.235], [-1.453, -12.925, 20.201], [-6.442, -2.486, 20.248], [-1.586, -7.303, 20.694], [-2.594, -10.787, 20.666], [-7.623, -0.364, 20.639], [-0.569, -3.793, 20.729], [-2.962, -5.139, 21.179], [-3.994, -8.639, 21.162], [3.027, -12.123, 21.113], [-1.962, -1.655, 21.149], [-5.231, -6.534, 21.673], [1.787, -10.019, 21.651], [0.812, -13.462, 21.644], [-4.155, -2.962, 21.659], [0.505, -7.841, 22.139], [-0.48, -11.309, 22.102], [-5.48, -0.834, 22.14], [-6.516, -4.309, 22.152], [-0.78, -5.626, 22.603], [-1.796, -9.114, 22.553], [-2.821, -12.616, 22.512], [0.238, -2.106, 22.6], [-3.037, -6.976, 23.033], [-4.08, -10.46, 22.962], [-1.054, -0.009, 23.01], [-2.015, -3.442, 23.056]]}}], "notes_on_the_results": {"notes": ["at hole barriers under 0.02 eV the Fermi level is inside r²SCAN's own valence band, whose holes may hold the barrier up", "the search could add or remove atoms at the chemical potentials given, as if from a reservoir, and the interface energy includes what that gained; had the two crystals been their only source, with pure elements left over, the same cells would give 1.08 J/m², or less if those elements reacted in turn"]}, "run_times": ["structure search with the learned potential PET-MAD, 3 runs (179 to 244 atoms): 1,331 to 1,760 s each on 16 vCPUs (AMD EPYC).", "r²SCAN relaxation in our DFT code, 2 runs (179 atoms): 235 to 356 s each on 16 vCPUs (AMD EPYC).", "r²SCAN single point in our DFT code (179 atoms): 619 s on 60 vCPUs (AMD EPYC).", "r²SCAN single point in our DFT code, 2 runs (179 to 244 atoms): 208 to 268 s each on 60 vCPUs (AMD EPYC).", "r²SCAN relaxation in our DFT code (244 atoms): 375 s on 60 vCPUs (Intel Xeon)."]}